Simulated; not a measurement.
{"formula": "CaSO4", "space_group": "P2_1/c", "property": "Seebeck coefficient against doping and temperature", "of": {"carriers": "electrons"}, "method": {"name": "Boltzmann equation at a constant relaxation time, on HSE06's bands with spin–orbit coupling, as our own script fitted them to its levels and r²SCAN's", "program": "The DFT code and BoltzTraP2 26.3.1", "known_error": "In our only tests with gaps over 1 eV in r²SCAN, on three oxides and TiCoSb, whose gaps reach 2.2 eV, it fell short of all 14 measured coefficients, typically by a third."}, "notes": ["BoltzTraP2 interpolated the bands from 162 k-points that symmetry leaves distinct, and misses further points near the edges by about 2 meV.", "Each mass is that of one parabolic band with as many electrons and the same conductivity or Seebeck coefficient.", "The values without an axis are for grains of all orientations side by side. In so low a symmetry the axes are the conductivity's principal ones, which are found anew at each doping and temperature.", "While one sign of carrier conducts, the coefficient depends on how the relaxation time changes with energy, and not on its length. The second set of values has scattering in proportion to the density of states, which in doped crystals missed measurements by more, nearly always falling short, and sometimes had the wrong sign.", "Doping only moves the Fermi level in the static crystal's bands, which is crude at 10²¹ per cm³. Phonon drag and polarons are left out, and whether the crystal can be so doped or so heated isn't calculated.", "The remaining notes are on the crystal's structure and ground state.", "A real form can lie above another if it is made at high pressure or temperature. DFT can also misrank two forms, as r²SCAN puts rutile above anatase, and hcp Co above bcc.", "The gap in r²SCAN is typically 20 to 30% too narrow, by our tests."], "caution": "Some of these results are doubtful; see the notes after them.", "values": {"net_doping_per_cm3": [1e+18, 1e+19, 1e+20, 1e+21], "seebeck_coefficient_microvolt_per_K": {"300 K": [-403, -213, -68, null], "600 K": [-497, -302, -132, null], "900 K": [-556, -359, -177, null]}, "seebeck_coefficient_with_scattering_by_density_of_states_microvolt_per_K": {"300 K": [-352, -168, -40, null], "600 K": [-446, -253, -97, null], "900 K": [-506, -311, -140, null]}, "seebeck_coefficient_by_axis_microvolt_per_K": {"best conducting": {"300 K": [-401, -211, -69, null], "600 K": [-498, -302, -128, null], "900 K": [-552, -356, -183, null]}, "second": {"300 K": [-404, -215, -67, null], "600 K": [-497, -302, -137, null], "900 K": [-559, -363, -172, null]}, "third": {"300 K": [-404, -213, -69, null], "600 K": [-497, -302, -132, null], "900 K": [-555, -358, -176, null]}}, "conductivity_over_relaxation_time_1e18_per_ohm_m_s": {"300 K": [0.055, 0.55, 5.2, null], "600 K": [0.054, 0.53, 5.2, null], "900 K": [0.053, 0.53, 5.2, null]}, "conductivity_over_relaxation_time_by_axis_1e18_per_ohm_m_s": {"best conducting": {"300 K": [0.057, 0.56, 5.5, null], "600 K": [0.055, 0.55, 5.4, null], "900 K": [0.054, 0.54, 5.4, null]}, "second": {"300 K": [0.057, 0.56, 5.1, null], "600 K": [0.054, 0.54, 5.2, null], "900 K": [0.054, 0.54, 5.3, null]}, "third": {"300 K": [0.053, 0.52, 4.9, null], "600 K": [0.051, 0.51, 4.9, null], "900 K": [0.05, 0.5, 5.0, null]}}, "fermi_level_above_the_conduction_band_bottom_eV": {"300 K": [-0.06, 0.01, 0.15, null], "600 K": [-0.17, -0.04, 0.13, null], "900 K": [-0.3, -0.12, 0.11, null]}, "conductivity_mass_in_electron_masses": {"300 K": [0.51, 0.51, 0.55, null], "600 K": [0.53, 0.53, 0.54, null], "900 K": [0.53, 0.54, 0.54, null]}, "seebeck_mass_in_electron_masses": {"300 K": [0.49, 0.5, 0.5, null], "600 K": [0.52, 0.52, 0.55, null], "900 K": [0.54, 0.54, 0.56, null]}, "highest_power_factor_over_relaxation_time_1e10_W_per_m_K2_s": {"300 K": 3.2, "600 K": 10, "900 K": 18}, "doping_at_that_power_factor_per_cm3": {"300 K": 3e+20, "600 K": 3e+20, "900 K": 2e+20}, "seebeck_coefficient_at_that_power_factor_microvolt_per_K": {"300 K": -45, "600 K": -87, "900 K": -126}, "with_a_coefficient_of_at_least_100_microvolt_per_K": {"highest_power_factor_over_relaxation_time_1e10_W_per_m_K2_s": {"300 K": 2.9, "600 K": 9.8}, "doping_at_that_power_factor_per_cm3": {"300 K": 3e+19, "600 K": 2e+20}, "seebeck_coefficient_at_that_power_factor_microvolt_per_K": {"300 K": -131, "600 K": -101}}, "gap_of_these_bands_eV": 8.21}, "structure": {"cell": {"a": 6.357, "b": 6.893, "c": 8.092, "beta": 126.53}, "sites": [["Ca", "4e", 0.1847, 0.1555, 0.2809], ["S", "4e", 0.3104, 0.662, 0.1965], ["O", "4e", 0.1306, 0.6678, 0.6205], ["O", "4e", 0.1944, 0.5096, 0.2481], ["O", "4e", 0.3329, 0.6011, 0.0324], ["O", "4e", 0.4214, 0.2096, 0.1253]], "relaxed_in": "r²SCAN", "starting_structure": "a calculated one from the Materials Project"}, "ground_state": {"method": "r²SCAN", "program": "dft", "energy_above_hull_meV_per_atom": 14, "magnetic_order": "none"}, "notes_on_the_results": {"notes": ["The bands are r²SCAN's, corrected by a fit to HSE06's own levels at 50 k-points. Near the edges the fit misses a point that is left out of it by about 7 meV, on average.", "The bands have a gap of 8.21 eV, against a gap of 7.04 eV in r²SCAN with spin–orbit coupling.", "Within 0.3 eV of their bottom, the conduction bands have minima at Γ (one valley).", "A null Seebeck coefficient at one doping is where the Fermi level would lie over 0.5 eV beyond the gap, which wasn't calculated.", "The highest power factor is sought among the dopings of 10¹⁷ to 10²¹ per cm³ that give the coefficient the carriers' own sign, and leave the Fermi level within 0.5 eV of the gap. At 300 and 600 K its coefficient is under 100 μV/K in size, so the carriers' own conduction of heat would leave a poor thermoelectric.", "The remaining notes are on the crystal's structure and ground state.", "The crystal lies 14 meV per atom above another structure of this formula, a measured one (COD 9017811) in space group Cmcm."]}, "run_times": {"this_property": ["r²SCAN+SOC single point with band energies, 5 runs (24 atoms, 36 k-points): from 14 s (bands at 8 k-points) to 49 s (bands at 48 k-points) on 16 vCPUs (AMD EPYC), summing to 2.8 min.", "Gaussian-process model of a hybrid's correction to the bands, 4 runs: 2 to 4 s each on 4 vCPUs (Intel Xeon), summing to 11 s.", "HSE06+SOC single point with band energies, 4 runs (24 atoms, 18 k-points, light settings): from 51 s to 77 s (both of those: bands at 9 k-points) on 32 vCPUs (AMD EPYC), summing to 4.2 min.", "BoltzTraP2, band interpolation and Boltzmann transport (24 atoms, 18 bands, 162 irreducible k-points): 5 s on 4 vCPUs (Intel Xeon).", "BoltzTraP2, band interpolation and search for valleys (24 atoms, 18 bands, 162 irreducible k-points): 2 s on 4 vCPUs (Intel Xeon).", "Together these used 3.0 vCPU-hours."]}}